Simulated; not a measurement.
{"formula": "AuPO4", "space_group": "C2/c", "property": "Seebeck coefficient against doping and temperature", "of": {"carriers": "holes"}, "method": {"name": "Boltzmann equation at a constant relaxation time, on HSE06's bands with spin–orbit coupling, as our own script fitted them to its levels and r²SCAN's", "program": "The DFT code and BoltzTraP2 26.3.1"}, "notes": ["BoltzTraP2 interpolated the bands from 290 k-points that symmetry leaves distinct, and misses further points near the edges by about 1 meV.", "Each mass is that of one parabolic band with as many holes and the same conductivity or Seebeck coefficient.", "The values without an axis are for grains of all orientations side by side. In so low a symmetry the axes are the conductivity's principal ones, which are found anew at each doping and temperature.", "While one sign of carrier conducts, the coefficient depends on how the relaxation time changes with energy, and not on its length. The second set of values has scattering in proportion to the density of states, which in doped crystals missed measurements by more, nearly always falling short, and sometimes had the wrong sign.", "Doping only moves the Fermi level in the static crystal's bands, which is crude at 10²¹ per cm³. Phonon drag and polarons are left out, and whether the crystal can be so doped or so heated isn't calculated.", "The remaining notes are on the crystal's structure and ground state.", "In our tests on compounds of Rh, Ir, Pd, Pt or Au with oxygen or a halogen, the gap in r²SCAN was typically 30 to 50% narrower than HSE06's, which may itself be too wide."], "caution": "Some of these results are doubtful; see the notes after them.", "values": {"net_doping_per_cm3": [1e+18, 1e+19, 1e+20, 1e+21], "seebeck_coefficient_microvolt_per_K": {"300 K": [766, 568, 371, 179], "600 K": [813, 615, 416, 216], "900 K": [834, 636, 437, 236]}, "seebeck_coefficient_with_scattering_by_density_of_states_microvolt_per_K": {"300 K": [694, 496, 304, 144], "600 K": [798, 600, 403, 212], "900 K": [835, 636, 438, 241]}, "seebeck_coefficient_by_axis_microvolt_per_K": {"best conducting": {"300 K": [754, 556, 358, 168], "600 K": [802, 604, 406, 207], "900 K": [826, 627, 429, 229]}, "second": {"300 K": [797, 599, 401, 204], "600 K": [829, 631, 432, 228], "900 K": [842, 643, 444, 242]}, "third": {"300 K": [737, 539, 342, 155], "600 K": [808, 610, 412, 216], "900 K": [854, 656, 458, 262]}}, "conductivity_over_relaxation_time_1e18_per_ohm_m_s": {"300 K": [0.0088, 0.088, 0.87, 8.2], "600 K": [0.0067, 0.067, 0.66, 6.3], "900 K": [0.0053, 0.053, 0.53, 5.0]}, "conductivity_over_relaxation_time_by_axis_1e18_per_ohm_m_s": {"best conducting": {"300 K": [0.016, 0.16, 1.6, 15], "600 K": [0.011, 0.11, 1.1, 10], "900 K": [0.0085, 0.085, 0.85, 8.0]}, "second": {"300 K": [0.0083, 0.083, 0.84, 8.6], "600 K": [0.0077, 0.077, 0.77, 7.5], "900 K": [0.0065, 0.065, 0.64, 6.2]}, "third": {"300 K": [0.0018, 0.018, 0.17, 1.5], "600 K": [0.0012, 0.012, 0.11, 1.1], "900 K": [0.00095, 0.0095, 0.095, 0.9]}}, "fermi_level_below_the_valence_band_top_eV": {"300 K": [-0.16, -0.1, -0.04, 0.03], "600 K": [-0.38, -0.27, -0.15, -0.02], "900 K": [-0.62, -0.44, -0.26, -0.08]}, "conductivity_mass_in_electron_masses": {"300 K": [3.2, 3.2, 3.2, 3.4], "600 K": [4.2, 4.2, 4.2, 4.5], "900 K": [5.3, 5.3, 5.3, 5.6]}, "seebeck_mass_in_electron_masses": {"300 K": [8.3, 8.3, 8.3, 8.0], "600 K": [5.9, 5.9, 5.9, 5.5], "900 K": [4.7, 4.7, 4.6, 4.4]}, "highest_power_factor_over_relaxation_time_1e10_W_per_m_K2_s": {"300 K": 26, "600 K": 29, "900 K": 28}, "doping_at_that_power_factor_per_cm3": {"300 K": 1e+21, "600 K": 1e+21, "900 K": 1e+21}, "seebeck_coefficient_at_that_power_factor_microvolt_per_K": {"300 K": 179, "600 K": 216, "900 K": 236}, "gap_of_these_bands_eV": 3.64}, "structure": {"cell": {"a": 7.73, "b": 5.743, "c": 7.73, "beta": 97.72}, "sites": [["Au", "4c", 0.25, 0.25, 0], ["P", "4e", 0, 0.0757, 0.25], ["O", "8f", 0.0205, 0.2267, 0.0882], ["O", "8f", 0.1693, 0.069, 0.7858]], "relaxed_in": "r²SCAN", "starting_structure": "a calculated one from the Materials Project"}, "ground_state": {"method": "r²SCAN", "program": "dft", "energy_above_hull_meV_per_atom": 0, "magnetic_order": "none"}, "notes_on_the_results": {"notes": ["The bands are r²SCAN's, corrected by a fit to HSE06's own levels at 43 k-points. Near the edges the fit misses a point that is left out of it by about 3 meV, on average.", "The bands have a gap of 3.64 eV, against a gap of 2.28 eV in r²SCAN with spin–orbit coupling.", "Within 0.3 eV of their top, the valence bands have maxima at the zone-boundary point k = (1, 0, 0) (one valley), at Γ (one valley, 0.01 eV lower), at the zone-boundary point k = (1, 0, 0) (one valley, 0.24 eV lower) and at a point near k = (0.64, 0, −0.35) (2 valleys, 0.25 eV lower). Here k is in the reciprocal axes of the conventional cell. Valleys with a barrier of under 15 meV between them count as one.", "The highest power factor is sought among the dopings of 10¹⁷ to 10²¹ per cm³ that give the coefficient the carriers' own sign, and leave the Fermi level within 0.5 eV of the gap. At 300, 600 and 900 K it is still rising at one of those limits."], "on_the_method": {"known_error": "In our only tests with gaps over 1 eV in r²SCAN, on three oxides and TiCoSb, whose gaps reach 2.2 eV, it fell short of all 14 measured coefficients, typically by a third."}}, "run_times": {"this_property": ["r²SCAN+SOC single point with band energies, 6 runs (12 atoms, 63 k-points): from 7 s (bands at 5 k-points) to 27 s (bands at 122 k-points) on 16 vCPUs (AMD EPYC), summing to 91 s.", "Gaussian-process model of a hybrid's correction to the bands, 3 runs: 2 s each on 4 vCPUs (AMD EPYC), summing to 6 s.", "HSE06+SOC single point with band energies, 2 runs (12 atoms, 30 k-points, light settings): 75 s (bands at 13 k-points) and 84 s (bands at 18 k-points) on 16 vCPUs (AMD EPYC).", "BoltzTraP2, band interpolation and Boltzmann transport (12 atoms, 8 bands, 290 irreducible k-points): 6 s on 4 vCPUs (AMD EPYC).", "BoltzTraP2, band interpolation and search for valleys (12 atoms, 8 bands, 290 irreducible k-points): 4 s on 4 vCPUs (AMD EPYC).", "Together these used 68 vCPU-minutes."]}}